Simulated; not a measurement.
{"material": "amorphous SiO₂/largely crystalline HfO₂ with an oxide layer of 50% Gd and 50% Y", "family": "dipole layers between amorphous silica and largely crystalline hafnia", "design": {"dopant": "Y", "codopant": "Gd", "share": 50}, "added_cations_1e14_per_cm2": {"Gd": 3.63, "Y": 3.63}, "method": "Learned potentials made this structure. NEP89 quenched the two films, and PET-MAD relaxed them, and then, with every mass set to 25 u, melted the middle of the stack at 5000 K, held it at 3200 K for 4.5 ps, cooled it to 1400 K in 9 ps and then to 100 K, and relaxed it. r²SCAN in VASP at 420 eV (PAW, Γ point, dipole correction) then relaxed it for up to 12 steps, towards 0.12 eV/Å. Atoms tagged 0 stayed where the potentials put them, and those tagged 2 moved as one body. A threshold shift is the vacuum step of a blank, which is the same stack with a layer of HfO₂, less this stack's. The learned potential is poor for open 4f shells, so it melted Y in place of Gd, and only the DFT relaxation tells the two apart. There Gd is trivalent, with its 4f electrons held in the core, so their levels are left out of the gap. Our DFT code has no PAW file of Eu, Gd or Yb with 4f in the core, so VASP calculated these cells. The undoped ones are our DFT code's.", "check_against_measurements": "This method missed its check: for six elements, differences between mean shifts were 0.32 V off, where 0.25 was allowed and predicting no change gives 0.44. That supports a large change's direction, and not its size. The other quantities are unchecked. Measured with Gd alone, in other stacks: about −0.35 V from a cap of unknown dose, though +0.11 V without the gate's silicon overlayer (Caraveo-Frescas et al., Applied Physics Letters, 2012). Measured with Y alone, in other stacks: −0.14 V for 0.1 nm of its oxide, and −0.22 V for 0.7 nm (Zheng et al., IEEE Transactions on Electron Devices, 2022).", "limits": "There is no silicon channel, gate metal or fixed charge, and the layer was put at the interface by hand. The potentials have no explicit long-range electrostatics. PET-MAD's energies favour large dipoles more than r²SCAN's do, so it probably exaggerates differences between layers. The slab's free faces can set its gap. The melt's height is fixed by an assumed volume for each oxide, which the added thickness mostly repeats.", "note": "This is one small glass. Its step scatters from glass to glass by 0.6 to 1.2 V, depending on the layer, so only the mean of many is a prediction. A state's shares are of its weight inside VASP's PAW spheres, and another division would give other shares.", "zero_of_the_shifts": "The blank only adds HfO₂ to HfO₂, which should shift nothing, yet its vacuum step lies 0.26 ± 0.05 V from that of the stack with no layer, for an unknown cause. So the zero of these shifts is unsure by about that much, and those from the blank were mostly more negative than the measured ones.", "threshold_shift_of_all_cells_V": {"mean": -0.5, "standard_error": 0.072, "cells": 128, "mean_from_the_stack_with_no_layer": -0.236}, "r2SCAN": {"vacuum_step_hafnia_less_silica_eV": 0.909, "slab_gap_eV": 2.915, "highest_filled_state_shares": {"O": 0.94, "Si": 0.0, "Hf": 0.06, "Gd": 0.0, "Y": 0.0}, "lowest_empty_state_shares": {"O": 0.61, "Si": 0.31, "Hf": 0.0, "Gd": 0.07, "Y": 0.01}, "threshold_shift_V": -2.815, "largest_force_left_eV_per_angstrom": 1.329, "dopants": {"Gd": {"effective_coordination_number": 5.37, "oxygen_bond_angstrom": 2.276, "share_of_its_oxygens_on_Si": 0.48, "share_of_its_oxygens_on_Hf": 0.52}, "Y": {"effective_coordination_number": 5.6, "oxygen_bond_angstrom": 2.265, "share_of_its_oxygens_on_Si": 0.29, "share_of_its_oxygens_on_Hf": 0.76}}, "Si_O_Si_bridges": 41, "oxygens_on_one_Si": 13, "O_O_bonds": 0}, "structure_from_the_learned_potentials": {"cell_angstrom": [10.5, 10.5, 29.0], "elements": "O O O O O Si O Si O O O O Si O Si O Si O Si O O O O Si O Si Si Si O Si O O O Si O Si Si O Si Si O O Si O O Si O Si O O O O O O O Si Si O O O O Si O O O O O O Si O O Si O Hf O O O O Hf Hf O O Hf O O Hf O O Hf O Hf O O O O O Hf O Hf O O O O O O O Hf O O O Hf Hf Hf O O Hf O Hf Hf O O O Hf Hf Hf O O O O O O Hf Hf Hf O O Hf O O O O O O Hf O Gd Y O O Y O O O O O Gd Y O O O Gd O Y Gd", "tags": "00010111010101100110000000010110111000000010110111001100010111111011110112222121121122112121222212112222122121122112121222111122211211121111121211111111111111111111", "positions_angstrom": [[1.98, 3.914, 7.79], [7.871, 2.614, 7.908], [5.545, 5.747, 6.412], [5.184, 8.14, 10.222], [4.013, 0.08, 5.832], [0.216, 10.325, 11.545], [4.103, 5.577, 10.318], [1.05, 4.809, 11.36], [9.98, 6.447, 5.03], [9.409, 3.082, 13.329], [4.756, 4.007, 8.18], [7.478, 9.09, 12.456], [0.583, 4.335, 8.52], [7.294, 9.44, 9.763], [4.219, 8.919, 11.256], [0.914, 9.46, 8.769], [7.845, 2.907, 6.293], [1.233, 3.276, 11.637], [2.069, 10.433, 9.383], [8.814, 4.104, 5.772], [8.344, 1.584, 5.457], [6.611, 7.559, 8.089], [1.002, 4.284, 5.376], [5.262, 9.753, 6.448], [1.362, 9.98, 6.256], [8.335, 0.04, 5.98], [10.143, 5.045, 5.87], [8.756, 2.099, 12.202], [5.351, 8.254, 5.824], [3.749, 6.022, 11.923], [9.885, 0.897, 12.464], [2.798, 0.661, 8.083], [10.111, 5.476, 11.827], [8.13, 8.746, 10.999], [4.62, 2.939, 10.624], [9.176, 7.733, 5.668], [5.084, 4.227, 6.61], [10.095, 8.07, 6.965], [2.203, 3.553, 6.202], [0.196, 9.522, 7.321], [6.27, 3.27, 6.042], [4.989, 9.603, 8.035], [6.186, 9.502, 13.427], [9.394, 0.018, 7.235], [8.624, 2.145, 10.572], [4.433, 4.156, 9.704], [2.123, 1.965, 5.897], [2.304, 5.283, 15.301], [6.309, 0.222, 14.484], [7.449, 1.47, 17.072], [6.756, 10.362, 6.319], [8.835, 9.25, 5.051], [1.121, 5.394, 16.402], [1.236, 9.617, 12.564], [10.26, 2.956, 8.692], [2.582, 0.539, 6.484], [6.294, 7.138, 6.542], [3.167, 9.698, 10.319], [7.734, 7.048, 5.861], [3.657, 7.654, 12.128], [8.4, 4.583, 9.925], [8.558, 5.62, 11.233], [8.235, 7.134, 10.743], [2.176, 5.725, 12.057], [1.117, 0.693, 10.481], [10.331, 5.324, 7.473], [7.768, 5.35, 12.614], [1.044, 5.173, 9.785], [8.721, 3.072, 9.258], [5.019, 9.877, 12.284], [3.7, 4.014, 5.794], [6.028, 8.75, 8.999], [5.48, 2.721, 15.018], [1.699, 7.354, 22.442], [5.197, 0.671, 23.97], [10.449, 0.984, 22.144], [5.196, 3.478, 23.908], [1.653, 7.467, 20.222], [8.7, 2.104, 22.437], [7.056, 9.945, 16.992], [6.987, 4.07, 18.15], [1.697, 0.671, 23.965], [3.436, 2.124, 19.364], [0.242, 1.737, 18.055], [5.2, 8.731, 23.916], [5.2, 7.355, 22.446], [3.009, 8.116, 17.562], [2.387, 3.521, 18.424], [3.45, 10.019, 23.541], [5.3, 6.168, 16.201], [10.45, 10.021, 23.54], [7.291, 8.196, 17.925], [3.448, 0.985, 22.15], [8.699, 5.918, 23.967], [5.194, 5.917, 23.97], [6.953, 8.763, 21.965], [1.704, 8.437, 14.101], [10.448, 6.237, 22.148], [1.083, 3.365, 16.98], [5.249, 7.786, 20.176], [1.697, 5.917, 23.963], [3.448, 6.238, 22.147], [1.695, 3.478, 23.902], [6.948, 6.239, 22.154], [6.833, 10.499, 19.092], [3.442, 3.507, 21.952], [10.446, 4.767, 23.532], [3.033, 0.275, 18.735], [10.448, 8.758, 21.962], [8.517, 6.362, 15.547], [10.411, 2.76, 19.766], [3.445, 4.768, 23.534], [5.197, 2.103, 22.441], [9.634, 6.62, 17.792], [4.84, 2.402, 17.704], [6.95, 10.021, 23.546], [8.475, 9.384, 15.727], [1.697, 2.103, 22.434], [6.973, 8.621, 19.824], [1.702, 8.729, 23.911], [8.697, 3.479, 23.906], [10.444, 3.509, 21.949], [8.605, 4.919, 17.192], [4.244, 7.984, 16.089], [10.367, 7.566, 19.382], [3.29, 9.407, 14.906], [6.947, 3.512, 21.955], [6.949, 0.988, 22.156], [8.7, 8.73, 23.919], [8.561, 2.154, 20.143], [5.257, 2.13, 20.256], [6.947, 4.768, 23.539], [6.835, 2.117, 18.998], [5.341, 4.068, 16.589], [8.634, 7.556, 20.323], [8.703, 0.672, 23.967], [9.731, 7.978, 16.162], [1.664, 2.008, 20.394], [10.393, 9.051, 18.137], [9.599, 3.614, 15.987], [5.133, 9.718, 16.709], [3.457, 8.761, 21.96], [0.741, 9.3, 15.585], [8.7, 7.357, 22.447], [3.455, 1.723, 13.475], [5.116, 2.81, 12.797], [1.326, 10.492, 17.322], [2.856, 6.758, 14.822], [7.16, 4.323, 15.593], [7.745, 2.259, 15.045], [1.489, 4.339, 14.197], [5.78, 8.162, 14.262], [0.121, 7.214, 14.36], [9.635, 9.319, 10.914], [1.855, 1.749, 15.868], [9.846, 5.143, 14.179], [6.563, 6.154, 14.341], [7.241, 1.995, 12.749], [3.417, 4.29, 15.917], [4.758, 5.199, 12.87], [1.39, 2.22, 13.526], [10.08, 4.228, 18.52], [4.156, 0.976, 15.492], [3.358, 8.692, 19.624]]}, "structure_after_r2SCAN": {"cell_angstrom": [10.5, 10.5, 29.0], "elements": "O O O O O Si O Si O O O O Si O Si O Si O Si O O O O Si O Si Si Si O Si O O O Si O Si Si O Si Si O O Si O O Si O Si O O O O O O O Si Si O O O O Si O O O O O O Si O O Si O Hf O O O O Hf Hf O O Hf O O Hf O O Hf O Hf O O O O O Hf O Hf O O O O O O O Hf O O O Hf Hf Hf O O Hf O Hf Hf O O O Hf Hf Hf O O O O O O Hf Hf Hf O O Hf O O O O O O Hf O Gd Y O O Y O O O O O Gd Y O O O Gd O Y Gd", "tags": "00010111010101100110000000010110111000000010110111001100010111111011110112222121121122112121222212112222122121122112121222111122211211121111121211111111111111111111", "positions_angstrom": [[1.98, 3.914, 7.79], [7.871, 2.614, 7.908], [5.545, 5.747, 6.412], [5.081, 8.082, 10.187], [4.013, 0.08, 5.832], [0.029, 10.234, 11.448], [3.802, 5.475, 10.242], [0.812, 4.809, 11.335], [9.98, 6.447, 5.03], [8.996, 2.891, 13.243], [4.756, 4.007, 8.18], [7.396, 8.964, 12.418], [0.583, 4.335, 8.52], [7.174, 9.465, 9.778], [4.125, 8.837, 11.26], [0.914, 9.46, 8.769], [7.845, 2.907, 6.293], [0.985, 3.262, 11.52], [2.036, 10.456, 9.41], [8.814, 4.104, 5.772], [8.344, 1.584, 5.457], [6.611, 7.559, 8.089], [1.002, 4.284, 5.376], [5.262, 9.753, 6.448], [1.362, 9.98, 6.256], [8.335, 0.04, 5.98], [10.143, 5.045, 5.87], [8.375, 1.925, 12.106], [5.351, 8.254, 5.824], [3.473, 5.909, 11.849], [9.549, 0.746, 12.301], [2.798, 0.661, 8.083], [9.841, 5.415, 11.712], [8.021, 8.672, 10.945], [3.974, 2.754, 10.463], [9.176, 7.733, 5.668], [5.084, 4.227, 6.61], [10.095, 8.07, 6.965], [2.203, 3.553, 6.202], [0.196, 9.522, 7.321], [6.27, 3.27, 6.042], [4.989, 9.603, 8.035], [6.108, 9.333, 13.408], [9.394, 0.018, 7.235], [8.411, 2.115, 10.489], [4.112, 4.055, 9.607], [2.123, 1.965, 5.897], [1.711, 5.232, 15.239], [6.353, -0.031, 14.52], [6.65, 1.282, 16.936], [6.756, 10.362, 6.319], [8.835, 9.25, 5.051], [0.345, 5.47, 16.149], [0.97, 9.535, 12.522], [10.26, 2.956, 8.692], [2.582, 0.539, 6.484], [6.294, 7.138, 6.542], [3.119, 9.718, 10.35], [7.734, 7.048, 5.861], [3.555, 7.535, 12.046], [8.288, 4.573, 9.768], [8.319, 5.569, 11.095], [8.042, 7.084, 10.604], [1.888, 5.751, 12.068], [0.998, 0.661, 10.478], [10.331, 5.324, 7.473], [7.434, 5.235, 12.39], [0.977, 5.214, 9.765], [8.694, 3.062, 9.234], [4.938, 9.792, 12.29], [3.7, 4.014, 5.794], [5.963, 8.717, 9.011], [4.823, 2.442, 14.908], [0.639, 6.74, 22.039], [4.137, 0.057, 23.566], [9.389, 0.37, 21.74], [4.136, 2.864, 23.504], [0.717, 6.865, 19.923], [7.64, 1.49, 22.034], [6.417, 9.739, 16.747], [6.159, 3.808, 17.925], [0.637, 0.057, 23.561], [2.452, 1.848, 19.161], [-0.84, 1.774, 17.584], [4.14, 8.117, 23.512], [4.14, 6.741, 22.043], [2.686, 7.529, 17.319], [1.318, 3.315, 18.439], [2.39, 9.406, 23.138], [4.71, 5.829, 15.831], [9.39, 9.408, 23.136], [5.839, 7.803, 17.426], [2.388, 0.371, 21.746], [7.639, 5.304, 23.564], [4.134, 5.303, 23.566], [5.893, 8.149, 21.561], [1.315, 8.267, 14.029], [9.388, 5.623, 21.744], [0.317, 3.362, 16.769], [4.151, 7.331, 19.852], [0.637, 5.304, 23.559], [2.388, 5.624, 21.744], [0.635, 2.864, 23.499], [5.888, 5.625, 21.751], [6.154, 10.085, 18.817], [2.382, 2.894, 21.549], [9.386, 4.153, 23.128], [2.152, 0.098, 18.209], [9.388, 8.144, 21.558], [7.972, 6.193, 15.359], [9.462, 2.544, 19.435], [2.385, 4.154, 23.13], [4.137, 1.489, 22.037], [8.744, 6.545, 17.673], [3.936, 2.254, 17.536], [5.89, 9.407, 23.142], [8.203, 9.136, 16.002], [0.637, 1.489, 22.03], [5.874, 8.115, 19.401], [0.642, 8.115, 23.508], [7.637, 2.865, 23.502], [9.384, 2.895, 21.545], [7.798, 4.817, 17.034], [3.95, 7.802, 15.971], [9.414, 7.35, 19.395], [2.934, 9.14, 14.698], [5.887, 2.898, 21.551], [5.889, 0.375, 21.752], [7.64, 8.116, 23.516], [7.66, 1.791, 19.794], [4.269, 1.503, 19.942], [5.887, 4.154, 23.135], [5.908, 1.775, 18.774], [4.665, 3.86, 16.4], [7.485, 7.047, 19.932], [7.643, 0.058, 23.563], [9.394, 7.627, 16.04], [0.568, 1.398, 19.964], [9.993, 8.779, 18.222], [8.922, 3.597, 15.84], [4.48, 9.761, 16.458], [2.397, 8.147, 21.556], [0.393, 9.021, 15.574], [7.64, 6.743, 22.044], [2.913, 1.44, 13.387], [4.61, 2.416, 12.647], [0.257, 10.528, 17.16], [2.413, 6.589, 14.687], [6.522, 4.109, 15.384], [7.216, 2.085, 14.98], [0.999, 4.224, 14.12], [5.617, 8.015, 14.209], [-0.378, 7.122, 14.121], [9.53, 9.195, 10.743], [1.088, 1.709, 15.704], [9.35, 5.026, 14.036], [6.077, 5.883, 14.121], [6.84, 1.769, 12.58], [2.597, 4.174, 16.09], [4.413, 4.955, 12.739], [0.889, 2.091, 13.386], [9.191, 4.169, 18.369], [3.318, 0.843, 15.575], [2.268, 8.366, 19.266]]}, "run_times": ["melt and quench of 2 cells with the learned potential PET-MAD, 64 runs (164 atoms): 1,919 to 4,267 s each on 4 vCPUs (AMD EPYC, Intel Xeon).", "r²SCAN relaxation in VASP, 128 runs (164 atoms): 941 to 3,904 s each on 16 vCPUs (AMD EPYC, Intel Xeon).", "HSE06 single point in VASP, 4 runs (164 atoms): 1,253 to 2,311 s each on 16 vCPUs (AMD EPYC, Intel Xeon)."]}